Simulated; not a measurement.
{"formula": "Nb2V3Cr", "space_group": "R-3m", "property": "orbital make-up of the electronic states", "method": {"name": "r²SCAN, with Löwdin's projections of the states", "program": "our DFT code", "known_error": "In our tests on 61 crystals, our DFT code and VASP agreed within 0.05 eV on a centre and 1 point on a share nine times in ten, but another choice of orbitals often changes a share by 10 to 60% of itself, and typically moves a centre by 0.1 eV, or by 0.3 for an early metal's d and 0.7 for a metal's p."}, "notes": ["Our DFT code projects the states on free atoms' orbitals, made orthogonal by Löwdin's method, and our own script averages over energy, so counts and shares are approximate.", "A shell's centre is the mean energy of the middle 80% of its filled states, over all its element's atoms, and its marks are the means around their 10% and 90% points. Its count includes its share of the bonds, so a formally empty shell has one too.", "Energies are from the Fermi level, and states are counted down to −17 eV. A shell may have gaps between its marks, so its centre is a mean and needn't be a level. Weight in a distant band can pull a mark far out, and the centre too.", "Densities of states are of both spins, and are converged to about 5%, except beside narrow peaks and in dips. Those at the Fermi level are averaged over about 0.1 eV, so beside a steep edge they take in its tail.", "The rest of the states lies in shells that aren't named, such as most elements' outer s, or in no orbital, as between the atoms. Most metals' empty p shells aren't projected on, so their neighbours' counts and shares take in part of that weight."], "structure": {"cell": {"a": 5.054, "c": 12.02}, "sites": [["Nb", "6c", 0, 0, 0.375], ["V", "9d", 0.5, 0, 0.5], ["Cr", "3a", 0, 0, 0]], "relaxed_in": "r²SCAN", "starting_structure": "a calculated one from the Alexandria database"}, "values": {"filled_shells": {"Nb 4d": {"electrons_per_atom": 4.2, "centre_eV": -1.6, "lower_mark_eV": -3.3, "upper_mark_eV": -0.5}, "V 3d": {"electrons_per_atom": 3.9, "centre_eV": -1.34, "lower_mark_eV": -3.0, "upper_mark_eV": -0.3}, "Cr 3d": {"electrons_per_atom": 5.2, "centre_eV": -1.39, "lower_mark_eV": -3.0, "upper_mark_eV": -0.5}}, "states_at_the_fermi_level_per_eV_per_atom": 0.63, "mean_states_per_eV_per_atom_in_ranges_from_the_fermi_level": {"−1.5 to 0 eV": 1.93, "−0.3 to 0 eV": 1.3, "0 to 0.3 eV": 0.38, "0 to 1.5 eV": 0.87}, "shares_at_the_fermi_level_percent": {"V 3d": 56, "Nb 4d": 17, "Cr 3d": 7, "the rest": 19}, "states_at_the_fermi_level_per_eV_per_atom_of_its_element": {"Nb 4d": 0.33, "V 3d": 0.71, "Cr 3d": 0.28}}, "ground_state": {"method": "r²SCAN", "program": "our DFT code", "energy_above_hull_meV_per_atom": 0, "magnetic_order": "none"}, "notes_on_the_results": {"notes": ["Within 1.5 eV of the Fermi level the density of states, per eV and atom and averaged over about 0.1 eV, is highest (2.72) at −1.05 eV. It stays above half of that from −1.58 to −0.18 eV, which reaches beyond those 1.5 eV. Within 1.5 eV of the Fermi level it is lowest (0.36) at +0.15 eV."]}, "run_times": {"this_property": ["Our DFT code, r²SCAN single point with density of states (6 atoms, 9×9×9 k-mesh, 16×16×16 k-mesh for the density of states): 13 s on 16 vCPUs (AMD EPYC)."]}}